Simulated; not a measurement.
{"material": "AuSn on InP(001)", "family": "metallic compounds on III–V and II–VI semiconductors", "design": {"semiconductor": "InP", "face": "(001)", "contact": "AuSn"}, "name": "AuSn on InP(001)", "semiconductor": "InP", "semiconductor_face": "(001)", "contact": "AuSn", "contact_structure": "relaxed from COD 1510301", "contact_space_group": "P6_3/mmc", "spin": "none, so any magnetic order is left out", "terminating_element": null, "segregated_element": null, "method": "Periodic cells of alternating semiconductor and contact, each with two interfaces and its own orientation of the contact, which takes the strain. The learned potential PET-MAD chose each cell's endings and arrangement. Our DFT code then relaxed all but the semiconductor's middle in r²SCAN (PAW, 480 eV). A barrier joins r²SCAN's Fermi level to the bulk's HSE06 band edges through the electrostatic potential in that middle, with spin–orbit coupling in the valence edge. It and the interface energy are means of the cell's two interfaces. The interface energy is against the bulk semiconductor and the strained contact, whose strain energy is the learned potential's, at the chemical potentials given, which are in the middle of any range that is left free, and against the pure element for any added atoms. That with no reservoir has each cell at the potentials that favour it least, of those that the two crystals allow. A relaxation has settled once its forces are under 0.12 eV/Å and the next step promises under 0.03 eV, or once they are under 0.35 eV/Å and two steps have gained under 0.03 eV.", "check_against_measurements": {"summary": "This method failed its comparison with measurements on such contacts. Against 47 published barriers of cleanly laid contacts on III–V crystals, nearly all pure metals and two on an antimony-covered face, it was 0.30 eV off (root mean square), and 0.19 eV too low on average. The difference between two contacts on one crystal was 0.22 eV off, which is worse than the 0.17 eV of predicting none, though the difference between two semiconductors under one metal did beat that. These compounds, the ordered alloys and interface energies are unchecked. So these values are this method's, and aren't known to be a real contact's.", "properties": {}}, "notes": ["every interface is clean and at 0 K; the search lets the outer 3 to 4 Å of each crystal mix, which for a reactive metal can take up most or all of the contact, as that may be only 11 Å thick", "the search is short and can miss the lowest arrangement, and the barriers have no image lowering or band bending", "the k-mesh is shifted to leave out the zone's centre, so states at a band's very edge aren't sampled; a negative barrier means that the Fermi level lies in the band, and its size is rough", "VASP supplied the band edges' small steps from the k-mesh to the true extrema, and the spin–orbit shift"], "electron_barrier_eV": 0.45, "hole_barrier_eV": 0.89, "hse06_band_gap_eV": 1.34, "interface_energy_J_per_m2": 0.64, "interface_energy_with_no_reservoir_J_per_m2": 0.75, "values_are": "means over the cells", "cells_without_a_result": 0, "barrier_standard_error_eV": 0.1, "barrier_standard_error_is": "from the 0.14 eV by which such a contact's cells usually scatter", "chemical_potentials_against_the_elements_eV": {"In": -0.38, "P": -0.38, "Au": -0.19, "Sn": -0.19}, "cells": [{"contact_face": "(10-11)", "contact_strains_percent": [1.0, -2.3], "area_angstrom2": 87.1, "formula": "Au25In50P45Sn24", "electron_barrier_eV": 0.48, "hole_barrier_eV": 0.86, "interface_energy_J_per_m2": 0.59, "k_mesh": [4, 4, 1], "largest_force_eV_per_angstrom": 0.05, "relaxation_settled": true, "thickest_mixed_layer_angstrom": 0.0, "contact_atoms": 49, "contact_atoms_over_3.6_angstrom_from_the_semiconductors": 31, "structure_from_the_learned_potential": {"lattice_angstrom": [[4.174, 8.349, 0.0], [-8.349, 4.174, 0.0], [0.642, 2.566, 41.664]], "species": ["Au", "Au", "Au", "Sn", "Sn", "Sn", "Sn", "Sn", "Sn", "Au", "Au", "Au", "Au", "Au", "In", "In", "In", "In", "In", "P", "P", "P", "P", "P", "In", "In", "In", "In", "In", "P", "P", "P", "P", "P", "In", "In", "In", "In", "In", "P", "P", "P", "P", "P", "In", "In", "In", "In", "In", "P", "P", "P", "P", "P", "In", "In", "In", "In", "In", "P", "P", "P", "P", "P", "In", "In", "In", "In", "In", "P", "P", "P", "P", "P", "In", "In", "In", "In", "In", "P", "P", "P", "P", "P", "In", "In", "In", "In", "In", "P", "P", "P", "P", "P", "In", "In", "In", "In", "In", "P", "P", "P", "P", "P", "In", "In", "In", "In", "In", "Au", "Au", "Au", "Au", "Sn", "Au", "Sn", "Sn", "Sn", "Sn", "Sn", "Au", "Au", "Au", "Sn", "Sn", "Sn", "Au", "Au", "Au", "Sn", "Sn", "Sn", "Au", "Au", "Au", "Sn", "Sn", "Sn", "Au", "Au", "Au", "Sn", "Sn", "Sn"], "cartesian_positions_angstrom": [[-7.422, 4.489, -17.929], [-3.226, 5.958, -17.77], [0.95, 7.265, -17.489], [-4.121, 8.459, -16.605], [-0.069, 2.552, -16.509], [0.05, 10.204, -16.34], [3.504, 7.226, -16.247], [-5.387, 5.343, -16.176], [-1.15, 6.296, -15.978], [-2.128, 3.853, -15.177], [-6.291, 7.745, -15.072], [-1.956, 8.681, -14.969], [-6.263, 3.134, -14.858], [-1.941, 0.91, -14.975], [0.076, 4.189, -13.373], [-4.081, 4.136, -13.332], [-4.253, 8.363, -13.339], [-8.284, 4.15, -13.3], [0.21, 8.433, -13.304], [-4.178, 6.247, -11.871], [0.021, 6.285, -11.88], [0.001, 2.093, -11.839], [-4.222, 10.419, -11.796], [-4.174, 2.112, -11.743], [-2.08, 6.273, -10.39], [-6.257, 6.255, -10.357], [2.057, 6.247, -10.314], [-2.118, 10.432, -10.326], [-2.066, 2.089, -10.311], [-2.066, 4.2, -8.873], [-2.094, 8.332, -8.869], [-6.268, 4.178, -8.86], [-6.265, 8.328, -8.856], [2.084, 8.342, -8.847], [-0.011, 8.354, -7.38], [-4.166, 4.179, -7.398], [-4.176, 8.34, -7.382], [-0.001, -0.002, -7.375], [0.001, 4.178, -7.376], [-4.174, 2.094, -5.909], [-4.174, 6.256, -5.905], [-4.173, 10.431, -5.906], [-0.001, 2.088, -5.904], [0.001, 6.265, -5.903], [2.087, 6.262, -4.428], [-2.087, 2.087, -4.428], [-2.087, 6.262, -4.428], [-2.087, 10.436, -4.428], [-6.262, 6.262, -4.428], [2.087, 8.349, -2.952], [-2.087, 4.174, -2.952], [-2.087, 8.349, -2.952], [-6.262, 4.174, -2.952], [2.087, 4.174, -2.952], [-4.174, 8.349, -1.476], [0.0, 0.0, -1.476], [0.0, 4.174, -1.476], [0.0, 8.349, -1.476], [-4.174, 4.174, -1.476], [-4.174, 10.436, 0.0], [0.0, 2.087, 0.0], [0.0, 6.262, 0.0], [-4.174, 2.087, 0.0], [-4.174, 6.262, 0.0], [-2.087, 6.262, 1.476], [-2.087, 10.436, 1.476], [-6.262, 6.262, 1.476], [2.087, 6.262, 1.476], [-2.087, 2.087, 1.476], [-2.087, 8.349, 2.952], [-6.262, 4.174, 2.952], [2.087, 4.174, 2.952], [2.087, 8.349, 2.952], [-2.087, 4.174, 2.952], [0.0, 4.174, 4.428], [0.0, 8.349, 4.428], [-4.174, 4.174, 4.428], [-4.174, 8.349, 4.428], [0.0, 0.0, 4.428], [-0.01, 6.261, 5.91], [-4.162, 2.086, 5.908], [-4.165, 6.26, 5.907], [-4.185, 10.437, 5.907], [0.0, 2.087, 5.904], [-6.258, 6.249, 7.371], [2.074, 6.276, 7.384], [-2.077, 2.102, 7.388], [-2.089, 6.255, 7.401], [-2.088, 10.432, 7.36], [2.064, 4.164, 8.835], [-2.091, 8.362, 8.857], [-6.238, 4.156, 8.854], [2.104, 8.368, 8.866], [-2.097, 4.168, 8.9], [-4.204, 8.34, 10.298], [0.003, 8.41, 10.32], [-4.141, 12.48, 10.328], [0.01, 4.178, 10.357], [-4.189, 4.149, 10.381], [0.017, 6.323, 11.752], [0.02, 2.039, 11.803], [-4.201, 6.271, 11.816], [-4.197, 10.388, 11.818], [-0.036, 10.442, 11.927], [-2.086, 6.352, 13.24], [-6.265, 6.426, 13.311], [2.065, 6.459, 13.325], [-2.052, 2.038, 13.343], [-2.171, 10.181, 13.393], [-1.23, 4.249, 14.744], [1.619, 4.331, 15.011], [2.342, 8.444, 15.254], [-1.838, 8.198, 15.216], [-3.383, 11.621, 15.692], [-6.027, 5.719, 15.957], [-3.606, 4.466, 16.026], [0.143, 6.425, 16.113], [0.058, 9.791, 16.36], [-4.347, 8.045, 16.273], [-0.354, 2.236, 16.427], [2.772, 6.318, 17.256], [-5.708, 3.498, 17.786], [-1.534, 4.945, 17.822], [1.974, 8.513, 18.778], [-6.387, 5.892, 18.988], [-2.262, 7.314, 18.911], [-0.72, 2.624, 19.19], [-4.945, 8.297, 19.038], [-0.654, 9.582, 19.146], [-3.354, 3.626, 19.593], [0.817, 5.083, 19.429], [-3.399, 10.596, 19.38], [0.123, 7.479, 20.765], [-0.097, 0.422, 20.721], [-4.07, 6.067, 20.72], [-0.833, 2.803, 22.112], [-4.933, 8.438, 21.995], [-0.686, 9.784, 22.156], [0.697, 5.25, 22.338], [-3.375, 10.791, 22.246], [-3.434, 3.828, 22.597], [-1.922, 6.24, 22.579], [2.278, 7.621, 22.672], [-6.052, 4.84, 22.379]]}, "structure_relaxed_in_r2scan": {"lattice_angstrom": [[4.174, 8.349, 0.0], [-8.349, 4.174, 0.0], [0.679, 2.579, 41.695]], "species": ["Au", "Au", "Au", "Sn", "Sn", "Sn", "Sn", "Sn", "Sn", "Au", "Au", "Au", "Au", "Au", "In", "In", "In", "In", "In", "P", "P", "P", "P", "P", "In", "In", "In", "In", "In", "P", "P", "P", "P", "P", "In", "In", "In", "In", "In", "P", "P", "P", "P", "P", "In", "In", "In", "In", "In", "P", "P", "P", "P", "P", "In", "In", "In", "In", "In", "P", "P", "P", "P", "P", "In", "In", "In", "In", "In", "P", "P", "P", "P", "P", "In", "In", "In", "In", "In", "P", "P", "P", "P", "P", "In", "In", "In", "In", "In", "P", "P", "P", "P", "P", "In", "In", "In", "In", "In", "P", "P", "P", "P", "P", "In", "In", "In", "In", "In", "Au", "Au", "Au", "Au", "Sn", "Au", "Sn", "Sn", "Sn", "Sn", "Sn", "Au", "Au", "Au", "Sn", "Sn", "Sn", "Au", "Au", "Au", "Sn", "Sn", "Sn", "Au", "Au", "Au", "Sn", "Sn", "Sn", "Au", "Au", "Au", "Sn", "Sn", "Sn"], "cartesian_positions_angstrom": [[-7.436, 4.486, -17.88], [-3.262, 5.975, -17.747], [0.888, 7.332, -17.605], [-4.114, 8.515, -16.587], [-0.06, 2.62, -16.508], [0.04, 10.077, -16.376], [3.382, 7.224, -16.291], [-5.417, 5.369, -16.154], [-1.13, 6.316, -16.02], [-2.135, 3.873, -15.198], [-6.284, 7.803, -15.084], [-1.956, 8.688, -14.941], [-6.258, 3.14, -14.901], [-1.916, 0.961, -14.968], [0.095, 4.158, -13.339], [-4.096, 4.131, -13.34], [-4.23, 8.342, -13.33], [-8.307, 4.146, -13.317], [0.216, 8.424, -13.301], [-4.172, 6.238, -11.855], [0.037, 6.275, -11.874], [0.01, 2.074, -11.808], [-4.203, 10.417, -11.803], [-4.164, 2.112, -11.746], [-2.071, 6.268, -10.391], [-6.247, 6.256, -10.344], [2.071, 6.242, -10.318], [-2.108, 10.432, -10.331], [-2.064, 2.09, -10.304], [-2.065, 4.2, -8.865], [-2.088, 8.334, -8.872], [-6.266, 4.174, -8.856], [-6.257, 8.332, -8.846], [2.084, 8.339, -8.848], [-0.007, 8.35, -7.383], [-4.165, 4.176, -7.397], [-4.167, 8.341, -7.382], [-0.0, -0.002, -7.376], [0.006, 4.176, -7.373], [-4.174, 2.091, -5.909], [-4.173, 6.255, -5.904], [-4.172, 10.43, -5.903], [-0.002, 2.086, -5.901], [0.001, 6.266, -5.9], [2.087, 6.262, -4.428], [-2.087, 2.087, -4.428], [-2.087, 6.262, -4.428], [-2.087, 10.436, -4.428], [-6.262, 6.262, -4.428], [2.087, 8.349, -2.952], [-2.087, 4.174, -2.952], [-2.087, 8.349, -2.952], [-6.262, 4.174, -2.952], [2.087, 4.174, -2.952], [-4.174, 8.349, -1.476], [0.0, 0.0, -1.476], [0.0, 4.174, -1.476], [0.0, 8.349, -1.476], [-4.174, 4.174, -1.476], [-4.174, 10.436, 0.0], [0.0, 2.087, 0.0], [0.0, 6.262, 0.0], [-4.174, 2.087, 0.0], [-4.174, 6.262, 0.0], [-2.087, 6.262, 1.476], [-2.087, 10.436, 1.476], [-6.262, 6.262, 1.476], [2.087, 6.262, 1.476], [-2.087, 2.087, 1.476], [-2.087, 8.349, 2.952], [-6.262, 4.174, 2.952], [2.087, 4.174, 2.952], [2.087, 8.349, 2.952], [-2.087, 4.174, 2.952], [0.0, 4.174, 4.428], [0.0, 8.349, 4.428], [-4.174, 4.174, 4.428], [-4.174, 8.349, 4.428], [0.0, 0.0, 4.428], [-0.011, 6.262, 5.908], [-4.165, 2.086, 5.9], [-4.167, 6.26, 5.908], [-4.184, 10.439, 5.901], [0.004, 2.087, 5.901], [-6.258, 6.247, 7.374], [2.076, 6.273, 7.379], [-2.077, 2.101, 7.38], [-2.089, 6.26, 7.402], [-2.087, 10.431, 7.356], [2.068, 4.167, 8.828], [-2.098, 8.369, 8.853], [-6.233, 4.152, 8.85], [2.106, 8.366, 8.85], [-2.099, 4.17, 8.886], [-4.209, 8.346, 10.301], [0.006, 8.413, 10.306], [-4.142, 12.478, 10.315], [0.007, 4.18, 10.341], [-4.18, 4.149, 10.38], [0.012, 6.325, 11.723], [0.028, 2.044, 11.777], [-4.193, 6.277, 11.81], [-4.209, 10.397, 11.817], [-0.01, 10.438, 11.923], [-2.073, 6.337, 13.223], [-6.269, 6.386, 13.295], [2.043, 6.416, 13.317], [-2.019, 2.014, 13.333], [-2.154, 10.189, 13.353], [-1.228, 4.248, 14.733], [1.609, 4.295, 15.007], [2.349, 8.413, 15.248], [-1.816, 8.199, 15.197], [-3.352, 11.558, 15.679], [-6.058, 5.683, 15.926], [-3.619, 4.438, 15.984], [0.171, 6.424, 16.119], [0.029, 9.762, 16.44], [-4.355, 8.083, 16.292], [-0.369, 2.232, 16.389], [2.801, 6.35, 17.273], [-5.702, 3.519, 17.805], [-1.56, 4.946, 17.78], [1.969, 8.508, 18.84], [-6.356, 5.911, 18.992], [-2.287, 7.298, 18.944], [-0.702, 2.646, 19.174], [-4.971, 8.331, 19.095], [-0.687, 9.616, 19.217], [-3.356, 3.651, 19.589], [0.786, 5.096, 19.441], [-3.421, 10.609, 19.4], [0.085, 7.455, 20.777], [-0.042, 0.438, 20.714], [-4.082, 6.086, 20.785], [-0.795, 2.795, 22.114], [-4.938, 8.446, 22.039], [-0.704, 9.785, 22.157], [0.681, 5.235, 22.379], [-3.395, 10.785, 22.29], [-3.438, 3.833, 22.531], [-1.936, 6.254, 22.653], [2.256, 7.629, 22.686], [-6.077, 4.854, 22.423]]}}, {"contact_face": "(10-10)", "contact_strains_percent": [5.3, 1.7], "area_angstrom2": 104.6, "formula": "Au30In48P48Sn32", "electron_barrier_eV": 0.42, "hole_barrier_eV": 0.91, "interface_energy_J_per_m2": 0.7, "rough_electron_barriers_at_the_semiconductors_upper_and_lower_faces_from_the_field_in_its_middle_eV": [0.28, 0.56], "k_mesh": [4, 2, 1], "largest_force_eV_per_angstrom": 0.078, "relaxation_settled": true, "thickest_mixed_layer_angstrom": 0.0, "contact_atoms": 62, "contact_atoms_over_3.6_angstrom_from_the_semiconductors": 46, "structure_from_the_learned_potential": {"lattice_angstrom": [[4.174, 4.174, 0.0], [-12.523, 12.523, 0.0], [0.345, -3.384, 38.277]], "species": ["Sn", "Sn", "Sn", "Sn", "Sn", "Sn", "Sn", "Sn", "Au", "Au", "Au", "Au", "Au", "Au", "In", "In", "In", "In", "In", "In", "P", "P", "P", "P", "P", "P", "In", "In", "In", "In", "In", "In", "P", "P", "P", "P", "P", "P", "In", "In", "In", "In", "In", "In", "P", "P", "P", "P", "P", "P", "In", "In", "In", "In", "In", "In", "P", "P", "P", "P", "P", "P", "In", "In", "In", "In", "In", "In", "P", "P", "P", "P", "P", "P", "In", "In", "In", "In", "In", "In", "P", "P", "P", "P", "P", "P", "In", "In", "In", "In", "In", "In", "P", "P", "P", "P", "P", "P", "In", "In", "In", "In", "In", "In", "P", "P", "P", "P", "P", "P", "Sn", "Sn", "Sn", "Sn", "Sn", "Sn", "Sn", "Au", "Au", "Au", "Au", "Au", "Sn", "Au", "Au", "Au", "Sn", "Sn", "Sn", "Sn", "Sn", "Sn", "Sn", "Sn", "Au", "Au", "Au", "Au", "Au", "Au", "Au", "Au", "Sn", "Sn", "Sn", "Sn", "Sn", "Sn", "Sn", "Sn", "Au", "Au", "Au", "Au", "Au", "Au", "Au", "Au"], "cartesian_positions_angstrom": [[0.285, 3.751, -14.486], [-2.677, 6.855, -14.313], [-9.392, 12.849, -14.229], [-6.052, 9.743, -14.16], [-2.175, 9.705, -13.292], [1.218, 7.59, -13.122], [-5.811, 12.948, -12.868], [3.293, 3.987, -12.898], [-8.45, 10.994, -12.149], [-0.379, 2.404, -12.149], [-4.36, 10.694, -12.074], [-8.302, 14.054, -12.02], [0.29, 5.229, -12.056], [-3.978, 5.798, -12.085], [-1.827, 6.165, -10.511], [1.854, 2.088, -10.568], [-6.489, 10.534, -10.346], [-6.308, 14.721, -10.276], [-2.151, 2.032, -10.123], [-2.019, 10.47, -10.384], [-6.263, 8.393, -8.919], [-2.039, 8.295, -8.986], [-2.098, 4.202, -8.812], [-10.456, 12.642, -8.871], [-6.239, 12.589, -8.813], [2.08, 4.042, -8.826], [-4.148, 12.514, -7.364], [-8.354, 12.554, -7.381], [-0.037, 8.365, -7.382], [-4.129, 8.34, -7.469], [4.171, 4.158, -7.372], [-0.005, 4.147, -7.346], [-8.345, 10.449, -5.912], [-8.348, 14.613, -5.883], [-4.179, 6.285, -5.92], [-4.162, 10.403, -5.924], [-0.003, 2.062, -5.886], [-0.002, 6.265, -5.906], [-6.262, 6.262, -4.428], [-6.262, 10.436, -4.428], [2.087, 6.262, -4.428], [-2.087, 6.262, -4.428], [-6.262, 14.611, -4.428], [-10.436, 14.611, -4.428], [-6.262, 8.349, -2.952], [-6.262, 12.524, -2.952], [-2.087, 4.174, -2.952], [-2.087, 8.349, -2.952], [-10.436, 12.524, -2.952], [2.087, 4.174, -2.952], [0.0, 8.349, -1.476], [-4.174, 8.349, -1.476], [4.174, 4.174, -1.476], [0.0, 4.174, -1.476], [-4.174, 12.524, -1.476], [-8.349, 12.524, -1.476], [-4.174, 6.262, 0.0], [-4.174, 10.436, 0.0], [0.0, 2.087, 0.0], [0.0, 6.262, 0.0], [-8.349, 10.436, 0.0], [-8.349, 14.611, 0.0], [2.087, 6.262, 1.476], [-2.087, 6.262, 1.476], [-6.262, 14.611, 1.476], [-10.436, 14.611, 1.476], [-2.087, 10.436, 1.476], [-6.262, 10.436, 1.476], [-2.087, 4.174, 2.952], [-2.087, 8.349, 2.952], [-10.436, 12.524, 2.952], [2.087, 4.174, 2.952], [-6.262, 8.349, 2.952], [-6.262, 12.524, 2.952], [4.174, 4.174, 4.428], [0.0, 4.174, 4.428], [-4.174, 12.524, 4.428], [-8.349, 12.524, 4.428], [0.0, 8.349, 4.428], [-4.174, 8.349, 4.428], [-0.005, 2.094, 5.909], [0.003, 6.261, 5.918], [-8.349, 10.431, 5.919], [-8.345, 14.606, 5.9], [-4.16, 6.259, 5.91], [-4.18, 10.438, 5.914], [-6.27, 14.575, 7.374], [-10.433, 14.636, 7.354], [-2.08, 10.429, 7.364], [-6.265, 10.434, 7.393], [2.088, 6.29, 7.388], [-2.081, 6.264, 7.396], [-10.475, 12.525, 8.806], [2.134, 4.186, 8.861], [-6.22, 8.329, 8.858], [-2.089, 8.361, 8.873], [-2.097, 4.186, 8.901], [-6.292, 12.512, 8.906], [0.042, 4.184, 10.304], [-4.133, 12.463, 10.297], [-8.453, 12.505, 10.31], [-0.036, 8.387, 10.378], [-4.154, 8.322, 10.377], [0.038, 0.011, 10.358], [-8.419, 10.386, 11.768], [0.068, 6.257, 11.804], [-8.424, 14.599, 11.841], [-4.192, 10.422, 11.849], [-4.111, 6.273, 11.918], [0.05, 2.117, 11.85], [-6.338, 13.847, 13.22], [-1.921, 5.874, 13.499], [-6.374, 10.762, 13.366], [-2.043, 2.608, 13.365], [-6.264, 6.338, 13.447], [2.062, 2.653, 13.42], [-9.66, 12.153, 14.832], [-1.175, 8.232, 14.833], [-6.569, 8.578, 15.038], [1.846, 4.767, 15.201], [-7.101, 14.22, 15.892], [-3.45, 5.884, 16.009], [-3.845, 8.65, 15.576], [-7.382, 11.249, 16.06], [-10.748, 14.382, 16.029], [-0.92, 4.456, 16.008], [-6.011, 6.493, 16.952], [-8.865, 8.798, 16.676], [-12.518, 12.396, 16.635], [-3.271, 2.977, 16.373], [-5.27, 10.088, 18.04], [-8.258, 13.181, 18.173], [1.062, 3.94, 17.974], [-2.242, 7.039, 18.223], [-7.939, 10.394, 18.883], [-10.877, 13.798, 18.927], [-1.612, 4.462, 19.167], [-4.883, 7.577, 19.383], [-5.852, 12.625, 19.534], [-8.828, 15.983, 19.341], [0.554, 6.535, 19.064], [-2.691, 9.554, 19.45], [-7.461, 7.963, 20.499], [-10.381, 11.202, 20.265], [-0.838, 1.993, 20.205], [-4.209, 4.871, 20.313], [-6.783, 11.661, 21.914], [-9.846, 14.776, 21.614], [-0.364, 5.543, 21.571], [-3.658, 8.617, 21.872], [-9.424, 12.107, 22.695], [0.196, 3.006, 22.828], [-3.138, 6.015, 22.549], [-6.384, 9.007, 22.783], [-7.449, 14.265, 23.182], [2.302, 5.018, 22.489], [-0.854, 7.998, 22.982], [-4.208, 11.03, 23.206]]}, "structure_relaxed_in_r2scan": {"lattice_angstrom": [[4.174, 4.174, 0.0], [-12.523, 12.523, 0.0], [0.191, -3.317, 38.33]], "species": ["Sn", "Sn", "Sn", "Sn", "Sn", "Sn", "Sn", "Sn", "Au", "Au", "Au", "Au", "Au", "Au", "In", "In", "In", "In", "In", "In", "P", "P", "P", "P", "P", "P", "In", "In", "In", "In", "In", "In", "P", "P", "P", "P", "P", "P", "In", "In", "In", "In", "In", "In", "P", "P", "P", "P", "P", "P", "In", "In", "In", "In", "In", "In", "P", "P", "P", "P", "P", "P", "In", "In", "In", "In", "In", "In", "P", "P", "P", "P", "P", "P", "In", "In", "In", "In", "In", "In", "P", "P", "P", "P", "P", "P", "In", "In", "In", "In", "In", "In", "P", "P", "P", "P", "P", "P", "In", "In", "In", "In", "In", "In", "P", "P", "P", "P", "P", "P", "Sn", "Sn", "Sn", "Sn", "Sn", "Sn", "Sn", "Au", "Au", "Au", "Au", "Au", "Sn", "Au", "Au", "Au", "Sn", "Sn", "Sn", "Sn", "Sn", "Sn", "Sn", "Sn", "Au", "Au", "Au", "Au", "Au", "Au", "Au", "Au", "Sn", "Sn", "Sn", "Sn", "Sn", "Sn", "Sn", "Sn", "Au", "Au", "Au", "Au", "Au", "Au", "Au", "Au"], "cartesian_positions_angstrom": [[0.448, 3.747, -14.428], [-2.609, 6.726, -14.32], [-9.271, 12.843, -14.297], [-5.968, 9.66, -14.233], [-2.2, 9.635, -13.305], [1.199, 7.536, -13.144], [-5.638, 13.066, -12.894], [3.55, 4.084, -13.002], [-8.51, 11.174, -12.054], [-0.374, 2.483, -12.122], [-4.353, 10.728, -12.132], [-8.258, 14.095, -12.076], [0.128, 5.285, -12.004], [-3.989, 5.757, -12.096], [-1.934, 6.194, -10.425], [1.908, 2.092, -10.607], [-6.454, 10.53, -10.388], [-6.349, 14.705, -10.23], [-2.192, 2.018, -10.155], [-2.022, 10.456, -10.404], [-6.272, 8.388, -8.936], [-2.071, 8.325, -8.936], [-2.117, 4.176, -8.796], [-10.464, 12.646, -8.86], [-6.258, 12.565, -8.803], [2.074, 4.043, -8.835], [-4.152, 12.513, -7.376], [-8.368, 12.547, -7.375], [-0.044, 8.362, -7.362], [-4.163, 8.347, -7.452], [4.161, 4.171, -7.371], [-0.01, 4.143, -7.357], [-8.348, 10.441, -5.908], [-8.35, 14.617, -5.884], [-4.184, 6.288, -5.909], [-4.167, 10.414, -5.918], [-0.005, 2.069, -5.878], [-0.005, 6.256, -5.901], [-6.262, 6.262, -4.428], [-6.262, 10.436, -4.428], [2.087, 6.262, -4.428], [-2.087, 6.262, -4.428], [-6.262, 14.611, -4.428], [-10.436, 14.611, -4.428], [-6.262, 8.349, -2.952], [-6.262, 12.524, -2.952], [-2.087, 4.174, -2.952], [-2.087, 8.349, -2.952], [-10.436, 12.524, -2.952], [2.087, 4.174, -2.952], [0.0, 8.349, -1.476], [-4.174, 8.349, -1.476], [4.174, 4.174, -1.476], [0.0, 4.174, -1.476], [-4.174, 12.524, -1.476], [-8.349, 12.524, -1.476], [-4.174, 6.262, 0.0], [-4.174, 10.436, 0.0], [0.0, 2.087, 0.0], [0.0, 6.262, 0.0], [-8.349, 10.436, 0.0], [-8.349, 14.611, 0.0], [2.087, 6.262, 1.476], [-2.087, 6.262, 1.476], [-6.262, 14.611, 1.476], [-10.436, 14.611, 1.476], [-2.087, 10.436, 1.476], [-6.262, 10.436, 1.476], [-2.087, 4.174, 2.952], [-2.087, 8.349, 2.952], [-10.436, 12.524, 2.952], [2.087, 4.174, 2.952], [-6.262, 8.349, 2.952], [-6.262, 12.524, 2.952], [4.174, 4.174, 4.428], [0.0, 4.174, 4.428], [-4.174, 12.524, 4.428], [-8.349, 12.524, 4.428], [0.0, 8.349, 4.428], [-4.174, 8.349, 4.428], [-0.002, 2.094, 5.904], [0.009, 6.263, 5.912], [-8.341, 10.434, 5.911], [-8.34, 14.608, 5.898], [-4.155, 6.263, 5.902], [-4.176, 10.443, 5.907], [-6.258, 14.578, 7.374], [-10.43, 14.634, 7.356], [-2.073, 10.447, 7.356], [-6.257, 10.451, 7.393], [2.094, 6.295, 7.39], [-2.075, 6.268, 7.392], [-10.457, 12.525, 8.799], [2.139, 4.188, 8.844], [-6.204, 8.348, 8.844], [-2.082, 8.378, 8.841], [-2.088, 4.196, 8.886], [-6.271, 12.525, 8.899], [0.054, 4.209, 10.294], [-4.108, 12.488, 10.296], [-8.432, 12.528, 10.311], [-0.036, 8.417, 10.353], [-4.133, 8.37, 10.365], [0.045, 0.013, 10.34], [-8.355, 10.415, 11.768], [0.04, 6.295, 11.774], [-8.374, 14.611, 11.828], [-4.147, 10.462, 11.854], [-4.087, 6.308, 11.878], [0.047, 2.126, 11.805], [-6.266, 13.926, 13.234], [-1.949, 5.862, 13.474], [-6.326, 10.828, 13.35], [-2.059, 2.605, 13.293], [-6.196, 6.417, 13.436], [2.07, 2.489, 13.395], [-9.865, 12.29, 14.925], [-1.18, 8.297, 14.789], [-6.483, 8.658, 15.083], [1.746, 4.706, 15.047], [-6.985, 14.132, 15.965], [-3.36, 5.722, 16.073], [-3.761, 8.545, 15.749], [-7.502, 11.297, 15.983], [-11.326, 14.515, 16.056], [-0.914, 4.068, 16.105], [-5.974, 6.53, 16.968], [-8.715, 8.831, 16.845], [-12.62, 12.217, 16.556], [-3.379, 2.846, 16.36], [-5.242, 10.144, 18.035], [-8.268, 13.104, 18.208], [1.09, 3.881, 18.129], [-2.231, 7.021, 18.238], [-7.8, 10.441, 19.188], [-10.83, 13.756, 19.128], [-1.615, 4.44, 19.195], [-4.845, 7.579, 19.392], [-5.806, 12.71, 19.518], [-8.787, 15.96, 19.25], [0.552, 6.495, 19.102], [-2.717, 9.56, 19.473], [-7.42, 7.936, 20.561], [-10.435, 11.158, 20.363], [-0.86, 1.942, 20.226], [-4.23, 4.854, 20.274], [-6.882, 11.573, 21.813], [-9.843, 14.857, 21.607], [-0.411, 5.52, 21.605], [-3.643, 8.591, 21.938], [-9.43, 12.196, 22.758], [0.129, 2.999, 22.813], [-3.181, 5.92, 22.528], [-6.334, 8.971, 22.891], [-7.39, 14.3, 22.973], [2.269, 5.019, 22.558], [-0.939, 7.968, 22.969], [-4.276, 11.127, 23.136]]}}], "notes_on_the_results": {"notes": ["the search could add or remove atoms at the chemical potentials given, as if from a reservoir, and the interface energy includes what that gained; had the two crystals been their only source, with pure elements left over, the same cells would give 0.75 J/m², or less if those elements reacted in turn"]}, "run_times": ["structure search with the learned potential PET-MAD, 2 runs (144 to 158 atoms): 841 to 957 s each on 16 vCPUs (AMD EPYC).", "r²SCAN relaxation in our DFT code, 2 runs (144 to 158 atoms): 132 to 255 s each on 16 vCPUs (AMD EPYC).", "r²SCAN single point in our DFT code (144 atoms): 315 s on 60 vCPUs (AMD EPYC).", "r²SCAN single point in our DFT code (158 atoms): 392 s on 16 vCPUs (Intel Xeon)."]}